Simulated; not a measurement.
{"title": "Si dissolved in PtAl₂", "series": ["Guests in PtAl₂, on the Al site", "Guests in PtAl₂, on the Pt site", "Si in intermetallic compounds, on a host atom's site"], "method": "Plane-wave PAW DFT in our DFT code, in a neutral periodic cell of the ideal crystal, of fixed size, at 0 K, with no zero-point energy or spin–orbit coupling. The learned potential PET-OMat-S 1.0 proposed starting structures, and gives none of the values. r²SCAN relaxed them with quicker settings: a 2×2×2 k-mesh, a smearing of 0.2 eV, coarser grids, larger cores for a host's late metals, and plane waves that fade out around 390 eV. r²SCAN's energies are single points at those structures, on a 6×6×6 mesh (interpolated from a coarser one) with that cutoff at 570 eV and a search for lower electronic and magnetic states, and are extrapolated from a smearing of 0.1 eV to none. PBEsol, RPBE and optB86b-vdW gave single points on the coarse mesh, with spin only where r²SCAN has moments and with those structures stretched to each one's own lattice, and take r²SCAN's correction for the mesh.", "definitions": "A solution energy is that of putting one guest atom in the crystal, and is positive where that costs energy. The guest comes from diamond-cubic Si. A removed host atom goes to a reservoir at either of two limits. Each is where the host meets that pure element (face-centred cubic Pt; face-centred cubic Al) or, if that comes first, where the other element's vacancies cost nothing. Each method has its own limits, which are named as in r²SCAN. These are outer bounds, which ignore antisites, the host's other compounds and any that the guest would form. A relaxation volume is by how much the defect would swell a free crystal, from the cell's pressure. The strain energy is roughly what that swelling would take off the solution energy, and hasn't been taken off. A route's highest saddle includes the making of any vacancy, and so is its activation energy in equilibrium, along its easiest direction. Routes and sites that aren't listed aren't compared, and may be lower.", "known_errors": "These solution energies haven't been checked against measurements. In compounds, activation energies were on average 51% off the measured ones, and 9 of 10 were too high. That misses our mark for the values. In tests, a final mesh 1.6 times as dense moved 9 solution energies by 0.03 eV on average (0.9% of their size, and 0.06 eV at most). Cells of twice the size moved 15 solution energies by 0.05 eV on average (1.4% of their size, and 0.19 eV at most). VASP in our DFT code's place moved 9 solution energies by 0.01 eV on average (0.3% of their size, and 0.03 eV at most).", "host": {"name": "PtAl₂", "structure": "fluorite", "space_group": "Fm-3m (225)", "r²SCAN lattice constants, Å": [5.906, 5.906, 5.906], "r²SCAN bulk modulus, GPa": 141, "supercell": "96 sites, at least 11.81 Å from their images", "formation energy, eV per atom": {"r²SCAN": -0.97, "PBEsol": -0.87, "RPBE": -0.88, "optB86b-vdW": -0.88}, "r²SCAN mean Bader charges, e": {"Pt": -4.03, "Al": 2.02}, "r²SCAN chemical potentials, in eV from the pure elements'": {"Pt-rich": {"Pt": 0.0, "Al": -1.45}, "Al-rich": {"Pt": -2.9, "Al": 0.0}}}, "sites": {"on the Pt site": {"solution energy, eV": {"against pure Pt": {"r²SCAN": 2.13, "PBEsol": 1.88, "RPBE": 1.98, "optB86b-vdW": 1.98}, "Pt-rich": {"r²SCAN": 2.13, "PBEsol": 1.88, "RPBE": 1.98, "optB86b-vdW": 1.98}, "Al-rich": {"r²SCAN": -0.77, "PBEsol": -0.71, "RPBE": -0.66, "optB86b-vdW": -0.68}}, "agreement": "r²SCAN, PBEsol, RPBE and optB86b-vdW put its value against pure Pt from 1.88 to 2.13 eV, a spread of 12% of r²SCAN's value.", "in r²SCAN": {"guest's nearest atoms' distances, Å": {"Al": [2.6, 2.6, 2.6, 2.6, 2.6, 2.6, 2.6, 2.6]}, "guest's Bader charge, e": -3.01, "guest's Bader volume, Å³": 33.1, "guest's moment, μB": 0.0, "relaxation volume, Å³": 0.4, "those distances in the perfect crystal, Å": {"Al": [2.56, 2.56, 2.56, 2.56, 2.56, 2.56, 2.56, 2.56]}, "guest's distance from the site, Å": 0.0, "largest move of a host atom, Å": 0.04, "strain energy of the fixed cell, eV": 0.0, "atoms around the guest (x y z from it, Å)": "Al 1.50 -1.50 -1.50; Al -1.50 -1.50 -1.50; Al 1.50 1.50 -1.50; Al 1.50 -1.50 1.50; Al -1.50 1.50 -1.50; Al -1.50 -1.50 1.50; Al 1.50 1.50 1.50; Al -1.50 1.50 1.50"}}, "on the Al site": {"solution energy, eV": {"against pure Al": {"r²SCAN": 0.49, "PBEsol": 0.28, "RPBE": 0.46, "optB86b-vdW": 0.49}, "Pt-rich": {"r²SCAN": -0.96, "PBEsol": -1.02, "RPBE": -0.86, "optB86b-vdW": -0.83}, "Al-rich": {"r²SCAN": 0.49, "PBEsol": 0.28, "RPBE": 0.46, "optB86b-vdW": 0.49}}, "agreement": "r²SCAN, PBEsol, RPBE and optB86b-vdW put its value against pure Al from 0.28 to 0.49 eV, a spread of 43% of r²SCAN's value.", "in r²SCAN": {"guest's nearest atoms' distances, Å": {"Pt": [2.49, 2.49, 2.49, 2.5], "Al": [2.95, 2.95, 2.95, 2.96, 2.96, 2.96]}, "guest's Bader charge, e": 0.78, "guest's Bader volume, Å³": 13.9, "guest's moment, μB": 0.0, "relaxation volume, Å³": -2.7, "those distances in the perfect crystal, Å": {"Pt": [2.56, 2.56, 2.56, 2.56], "Al": [2.95, 2.95, 2.95, 2.95, 2.95, 2.95]}, "guest's distance from the site, Å": 0.0, "largest move of a host atom, Å": 0.07, "strain energy of the fixed cell, eV": 0.0, "atoms around the guest (x y z from it, Å)": "Pt -1.44 -1.44 1.44; Pt 1.44 1.44 1.44; Pt -1.44 1.44 -1.44; Pt 1.44 -1.44 -1.44; Al 0.00 0.00 -2.95; Al -2.95 0.00 0.00; Al 0.00 -2.95 0.00; Al 2.96 0.00 0.00; Al 0.00 0.00 2.96; Al 0.00 2.96 0.00"}}}, "compared": {"Pt-rich": {"lowest of these sites": {"r²SCAN": "Al site", "PBEsol": "Al site", "RPBE": "Al site", "optB86b-vdW": "Al site"}, "each route's highest saddle over the guest on its lowest site, eV": {"by Al vacancies": {"r²SCAN": 2.4, "PBEsol": 2.52, "RPBE": 2.02, "optB86b-vdW": 2.23}}}, "Al-rich": {"lowest of these sites": {"r²SCAN": "Pt site", "PBEsol": "Pt site", "RPBE": "Pt site", "optB86b-vdW": "Pt site"}, "each route's highest saddle over the guest on its lowest site, eV": {"by Al vacancies": {"r²SCAN": 5.11, "PBEsol": 4.81, "RPBE": 4.46, "optB86b-vdW": 4.73}}}}, "run_times": ["r²SCAN relaxation of the perfect supercell, in our DFT code (96 atoms): 54 s on 16 vCPUs (Intel Xeon).", "r²SCAN single points at the full cutoff, on the fine mesh with a search for lower electronic states, and on the coarse mesh, in our DFT code, 3 runs (96 atoms): 28 to 35 s each on one H100.", "single points in PBEsol, RPBE, optB86b-vdW, in our DFT code, 3 runs (96 atoms): 9 to 12 s each on one H100.", "relaxations of a reference crystal or molecule in each functional, in our DFT code, 8 runs (1 to 8 atoms): 6 to 31 s each on 8 vCPUs (AMD EPYC).", "a search for single sites' forms with the learned potential PET-OMat-S 1.0, which only proposes structures, 2 runs (96 atoms): 63 to 73 s each on 4 vCPUs (AMD EPYC).", "r²SCAN relaxations of one site, in our DFT code, 2 runs (96 atoms): 28 to 37 s each on 8 vCPUs (AMD EPYC 9755)."]}